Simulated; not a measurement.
{"formula": "SnP4O12", "space_group": "C2/c", "property": "electric field gradients and quadrupole couplings", "method": {"name": "r²SCAN", "program": "dft", "known_error": "In our tests on 74 crystals, 83 quadrupole couplings of various elements lay typically 10% from the measured ones, and within 25% four times in five, though small ones can be far off."}, "notes": ["The gradients are for atoms at rest. Vzz is the tensor's principal value of largest size. A coupling is the size of eQVzz/h, for the isotope's tabulated quadrupole moment Q (Stone, IAEA, INDC(NDS)-0833, 2021). A site's number counts its element's sites in the structure's order.", "Spin–orbit coupling is left out, which can move the gradients at and beside Sn. In our tests it moved some heavy elements' by next to nothing, and Bi's in Bi₂Se₃ by over half.", "The remaining notes are on the crystal's structure and ground state.", "The gap in r²SCAN is typically 20 to 30% too narrow, by our tests."], "caution": "The crystal's structure or ground state is in some doubt; see the notes after the results.", "structure": {"cell": {"a": 11.853, "b": 8.343, "c": 9.938, "beta": 117.43}, "sites": [["Sn", "4c", 0.25, 0.25, 0], ["P", "8f", -0.0124, 0.2381, 0.0244], ["P", "8f", 0.1817, 0.0018, 0.6967], ["O", "8f", 0.0378, 0.3805, 0.4118], ["O", "8f", 0.0575, 0.0992, 0.153], ["O", "8f", 0.0615, 0.2391, 0.9322], ["O", "8f", 0.1433, 0.1461, 0.5819], ["O", "8f", 0.2272, 0.0618, 0.8549], ["O", "8f", 0.2219, 0.4027, 0.826]], "relaxed_in": "r²SCAN", "starting_structure": "a calculated one from the Materials Project"}, "values": {"sites": {"Sn": {"Vzz_1e21_V_per_m2": -9.26, "asymmetry": 0.68}, "P1": {"Vzz_1e21_V_per_m2": -9.39, "asymmetry": 0.36}, "P2": {"Vzz_1e21_V_per_m2": -4.82, "asymmetry": 0.71}, "O1": {"Vzz_1e21_V_per_m2": 6.93, "asymmetry": 0.14, "Vzz_axis": "towards a neighbouring P", "isotope": "17O", "quadrupole_coupling_size_MHz": 4.29, "highest_NQR_line_MHz": 1.28}, "O2": {"Vzz_1e21_V_per_m2": 13.7, "asymmetry": 0.27, "Vzz_axis": "at 23° to its shortest bond (to P)", "isotope": "17O", "quadrupole_coupling_size_MHz": 8.46, "highest_NQR_line_MHz": 2.5}, "O3": {"Vzz_1e21_V_per_m2": 11.3, "asymmetry": 0.55, "Vzz_axis": "at 19° to its shortest bond (to P)", "isotope": "17O", "quadrupole_coupling_size_MHz": 6.97, "highest_NQR_line_MHz": 1.99}, "O4": {"Vzz_1e21_V_per_m2": 13.9, "asymmetry": 0.33, "Vzz_axis": "at 22° to its shortest bond (to P)", "isotope": "17O", "quadrupole_coupling_size_MHz": 8.6, "highest_NQR_line_MHz": 2.53}, "O5": {"Vzz_1e21_V_per_m2": 12.1, "asymmetry": 0.09, "Vzz_axis": "towards a neighbouring P", "isotope": "17O", "quadrupole_coupling_size_MHz": 7.49, "highest_NQR_line_MHz": 2.24}, "O6": {"Vzz_1e21_V_per_m2": 11.0, "asymmetry": 0.42, "Vzz_axis": "at 19° to its shortest bond (to P)", "isotope": "17O", "quadrupole_coupling_size_MHz": 6.82, "highest_NQR_line_MHz": 1.98}}}, "ground_state": {"method": "r²SCAN", "program": "dft", "energy_above_hull_meV_per_atom": 38, "magnetic_order": "none"}, "notes_on_the_results": {"notes": ["By Löwdin's projections, O2's p orbital along the axis of Vzz holds 1.47 electrons, and the two across it 1.80 each on average; O4's p orbital along the axis of Vzz holds 1.47 electrons, and the two across it 1.81 each on average; O5's p orbital along the axis of Vzz holds 1.51 electrons, and the two across it 1.80 each on average. These counts move charge from anions to cations, so they compare only between sites with like neighbours, and to about 0.03 electron. In our tests such counts followed large changes of a gradient, but not always those of about 10%.", "The remaining notes are on the crystal's structure and ground state.", "Another structure of this formula, one from the Materials Project in space group Pbcn, lies 19 meV per atom below the crystal."]}, "run_times": {"this_property": ["r²SCAN single point with electric field gradients (34 atoms, 100 k-points): 14 s on 16 vCPUs (AMD EPYC).", "r²SCAN single point (34 atoms, 100 k-points): 19 s on 16 vCPUs (AMD EPYC).", "Together these used 8.8 vCPU-minutes."]}}